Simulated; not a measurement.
{"formula": "WO3", "space_group": "P2_1/c", "property": "a dopant's or impurity's charge states, levels and formation energy", "of": {"defect": "interstitial K"}, "series": ["Guests between the atoms in WO3 (P2_1/c)", "K between the atoms in different crystals"], "results": {"r²SCAN": {"method": {"name": "r²SCAN supercell at one k-point, searched from several starting structures in PBEsol, corrected for its size, and set against HSE06's band edges, with the energies of the states that are stable or nearly so from a larger supercell of 160 atoms", "program": "VASP 6.6.1 for the supercells and the alignment of the band edges, and our DFT code for the host's permittivities, gap in HSE06 and competing phases, with our own scripts for the search, the relaxations and the size correction", "known_error": "As it's run here, against 10 measured levels of interstitials (all in Si or Ge), this method was 0.08 eV off on average, or 7% of the gap (18% at worst), where guessing mid-gap is 27% off. Any that it didn't find in the gap (2) count as at its edge. That passed our mark. The tests of the method as it's run here weren't blind: the calculation, and our rules for which values count, were refined after results on those cases had been seen, though nothing was fitted to them. Formation energies were checked only for 8 interstitial 3d metals in Si, and were 0.43 eV (16%) from measured ones on average, and mostly too low.", "formation_energies": "They are VASP's, all shifted by under 0.01 eV, which is our DFT code's difference from it on single points at a charge of +1, each with its own elements. That is because VASP's PAW files here are lighter."}, "values": {"host_band_gap_in_HSE06_eV": 3.1, "stable_charges": [1, 0], "transition_levels": [{"charges": "+1/0", "rests_on": "a hydrogen-like model with r²SCAN's band mass", "above_valence_band_eV": 3.09, "below_conduction_band_eV": 0.01, "kind": "shallow donor"}], "formation_energy_with_fermi_level_at_valence_band_top_eV": {"+1": -1.61, "0": 1.48}, "formation_energy_with_fermi_level_in_mid_gap_eV": -0.06, "growth_for_these_energies": {"favours_the_defect": "most", "chemical_potentials_from_elements_at_0_K_eV": {"K": -3.17}, "in_equilibrium_with": ["solid KW₆O₁₈ from the Materials Project"]}}, "bader_charges": {"method": "Bader's partition of r²SCAN's density in our DFT code, on VASP's structures and spins, in units of e. They are usually much smaller than formal charges.", "by_the_cell's_charge": {"+1": {"guest": 0.82, "nearest_neighbours": [{"element": "O", "mean_charge": -1.08, "in_the_perfect_crystal": -1.06}]}}}, "second_code": {"method": "Our DFT code repeated the stable states in r²SCAN as single points on VASP's structures and spins, with its own PAW files and its own energies of the elements. It then searched each for a lower electronic state, with the spin free and the atoms held. The structures, the band edges, any change in a larger supercell and any hydrogen-like estimate are taken from the first calculation, so those aren't checked.", "formation_energy_from_the_elements_in_mid_gap": {"VASP_eV": -3.24, "dft_eV": -3.23, "difference_as_percent": 0.1}, "search_by_charge": {"+1": "It found no state more than 0.05 eV lower."}}}, "HSE06": {"method": {"name": "HSE06 supercell at one k-point, with the atoms relaxed from where r²SCAN left them after a search in PBEsol, and corrected for its size, with r²SCAN's changes of energy in a larger supercell of 160 atoms", "program": "Our DFT code, after the semilocal runs in VASP 6.6.1, with our own scripts for the search, the relaxations and the size correction", "known_error": "As it's run here, against 9 measured levels of interstitials (all in Si or Ge), this method was 0.13 eV off on average, or 12% of the gap (28% at worst), where guessing mid-gap is 26% off. Any that it didn't find in the gap (2) count as at its edge. That missed our pass mark, since it lacked over a fifth of the levels. It gave no value for 1 more. The tests of the method as it's run here weren't blind: the calculation, and our rules for which values count, were refined after results on those cases had been seen, though nothing was fitted to them."}, "values": {"host_band_gap_eV": 3.17, "stable_charges": [1, 0], "transition_levels": [{"charges": "+1/0", "above_valence_band_eV": 2.98, "below_conduction_band_eV": 0.19, "doubt": "One of its states may have a widely spread carrier, so it is less sure"}]}}, "DD-RSH-CAM": {"method": {"name": "DD-RSH-CAM supercell at one k-point, with the atoms relaxed from where r²SCAN left them after a search in PBEsol, and corrected for its size, with r²SCAN's changes of energy in a larger supercell of 160 atoms", "program": "Our DFT code, after the semilocal runs in VASP 6.6.1, with our own scripts for the search, the relaxations and the size correction", "known_error": "As it's run here, against 9 measured levels of interstitials (all in Si or Ge), this method was 0.23 eV off on average, or 20% of the gap (54% at worst), and mostly too high, where guessing mid-gap is 26% off. Any that it didn't find in the gap (2) count as at its edge. That missed our pass mark, since it lacked over a fifth of the levels. It gave no value for 1 more. The tests of the method as it's run here weren't blind: the calculation, and our rules for which values count, were refined after results on those cases had been seen, though nothing was fitted to them."}, "values": {"host_band_gap_eV": 3.86, "stable_charges": [1, 0], "transition_levels": [{"charges": "+1/0", "above_valence_band_eV": 3.39, "below_conduction_band_eV": 0.47, "doubt": "One of its states may have a widely spread carrier, so it is less sure"}]}}}, "formation_energy_from_the_elements_in_mid_gap": {"about": "The guest comes from its element at 0 K, and any atom that it replaces returns to its own, so no compound limits their chemical potentials. The Fermi level is in the middle of HSE06's gap, and each method has its own lowest charge there. The elements have r²SCAN's structures and magnetic orders in each method, but for weak moments and moves worth under 0.05 eV, and any change that r²SCAN found in a larger supercell is added in each. Unless it's noted otherwise, the r²SCAN and rev-vdW-DF2 values are VASP's, shifted by our DFT code's difference from it on single points in r²SCAN. The HSE06 value comes from the same code and supercells as its levels, with no dispersion forces. The rev-vdW-DF2 value comes from single points in VASP on r²SCAN's structures and spins, at each charge within 0.5 eV of the lowest in r²SCAN. HSE06's and rev-vdW-DF2's formation energies haven't been checked against measurements.", "r²SCAN": {"program": "VASP, shifted towards our DFT code", "charge": 1, "energy_eV": -3.23}, "HSE06": {"program": "our DFT code", "charge": 1, "energy_eV": -2.9, "by_charge_with_fermi_level_at_valence_band_top_eV": {"+1": -4.48, "0": -1.5}}, "rev-vdW-DF2": {"program": "VASP, shifted towards our DFT code", "charge": 1, "energy_eV": -3.12}, "agreement": {"on_the_sign": "they agree", "spread_eV": 0.33}}, "explaining_quantities": {"about": "These are for the first supercell, and the charges that came out stable, except those whose energy is only an estimate. Each functional relaxes from the last one's structure, and stops once it's predicted to gain under 8 meV more (16 in r²SCAN, after its first step), so distances may be a few hundredths of an Å off its own minimum, or still the last one's. One k-point can split bonds that should be equal, by as much as 6% for a soft centre in a narrow gap, and so a splitting of that size doesn't show a real distortion. A guest's move off its site may be false too. Orbitals are Kohn–Sham ones at the supercell's one k-point, which misses the band edges, and count from that functional's own valence-band top with no correction for the cell's charge, so they aren't transition levels. The nearest atoms needn't all be bonded.", "host_band_edges_on_r²SCAN's_structure_with_the_mean_potentials_aligned": {"r²SCAN": {"valence_band_top_eV": 0.0, "conduction_band_bottom_eV": 2.1}, "HSE06": {"valence_band_top_eV": -0.67, "conduction_band_bottom_eV": 2.43}}, "host_static_permittivity_in_r²SCAN_principal_values": [10.3, 37.6, 60.6], "r²SCAN": {"moments_and_shares": "within VASP's atomic spheres", "by_charge": {"+1": {"nearest_atoms_Å": {"O": [2.45, 2.46, 2.47, 2.64, 2.64, 2.65, 2.67, 2.7, 2.76, 2.84, 2.96]}, "largest_move_of_a_host_atom_Å": 0.22, "the_cell's_moment_μB": 0, "highest_filled_orbital": {"eV": -0.14, "percent_on_the_guest": 0}, "lowest_empty_orbital": {"eV": 2.5, "percent_on_the_guest": 0}}}}, "HSE06": {"moments_and_shares": "Hirshfeld's and Voronoi's, in our DFT code", "by_charge": {"+1": {"nearest_atoms_Å": {"O": [2.46, 2.48, 2.49, 2.64, 2.65, 2.66, 2.68, 2.69, 2.75, 2.8, 2.89, 3.0]}, "largest_move_of_a_host_atom_Å": 0.23, "the_cell's_moment_μB": 0, "highest_filled_orbital": {"eV": -0.13, "percent_on_the_guest": 0}, "lowest_empty_orbital": {"eV": 3.57, "percent_on_the_guest": 0}}, "0": {"nearest_atoms_Å": {"O": [2.48, 2.48, 2.5, 2.65, 2.66, 2.67, 2.67, 2.68, 2.76, 2.82, 2.88, 2.92]}, "largest_move_of_a_host_atom_Å": 0.24, "the_cell's_moment_μB": 1, "moment_on_the_guest_μB": 0.0, "highest_filled_orbital": {"eV": 2.58, "percent_on_the_guest": 0}, "lowest_empty_orbital": {"eV": 3.31, "percent_on_the_guest": 0}}}}, "DD-RSH-CAM": {"moments_and_shares": "Hirshfeld's and Voronoi's, in our DFT code", "by_charge": {"+1": {"nearest_atoms_Å": {"O": [2.51, 2.52, 2.54, 2.63, 2.65, 2.65, 2.67, 2.68, 2.73, 2.73, 2.81, 2.91]}, "largest_move_of_a_host_atom_Å": 0.22, "the_cell's_moment_μB": 0, "highest_filled_orbital": {"eV": -0.16, "percent_on_the_guest": 0}, "lowest_empty_orbital": {"eV": 4.31, "percent_on_the_guest": 0}}, "0": {"nearest_atoms_Å": {"O": [2.52, 2.53, 2.55, 2.65, 2.66, 2.66, 2.67, 2.67, 2.75, 2.77, 2.78, 2.84]}, "largest_move_of_a_host_atom_Å": 0.23, "the_cell's_moment_μB": 1, "moment_on_the_guest_μB": 0.0, "highest_filled_orbital": {"eV": 2.75, "percent_on_the_guest": 0}, "lowest_empty_orbital": {"eV": 4.03, "percent_on_the_guest": 0}}}}}, "structure": {"host": {"relaxed_in": "r²SCAN", "relaxed_by": "our DFT code", "cell": {"a": 5.285, "b": 5.195, "c": 7.74, "beta": 91.36}, "sites": [["W", "4e", 0.2458, 0.2352, 0.2141], ["O", "4e", 0.0393, 0.5369, 0.2825], ["O", "4e", 0.2482, 0.1853, 0.494], ["O", "4e", 0.469, 0.5314, 0.7175]], "starting_structure": "a calculated one from the Materials Project"}, "defect_in_r²SCAN": {"supercell_vectors_Å": [[0.0, -10.39, 0.0], [10.571, 0.0, 0.012], [5.093, -5.195, 7.743]], "the_16_nearest_atoms_from_the_guest_by_charge_Å": {"+1": [["O", 1.17, -1.1, 1.84], ["O", -1.12, -1.17, -1.85], ["O", 0.06, 2.47, 0.04], ["O", 1.15, 1.1, -2.11], ["O", -2.63, 0.29, -0.03], ["O", 2.64, 0.3, 0.02], ["O", -1.13, 1.14, 2.13], ["O", -1.48, -1.42, 1.76], ["O", 1.57, -1.49, -1.72], ["O", 0.03, -2.84, 0.03], ["O", -1.43, 1.49, -2.11], ["O", 1.54, 1.55, 2.16], ["W", 0.2, -2.68, -1.73], ["W", 2.7, -0.09, 1.75], ["W", 0.09, 2.79, -1.7], ["W", -2.81, 0.06, 1.72]]}}}, "notes": {"on all the methods": ["Charges from +1 to −1 were calculated, in a supercell of 64 atoms whose images lie 10.4 Å apart. There, at one mean-value k-point, away from Γ, VASP relaxed 39 defect structures with PBEsol, and then, with r²SCAN, the best at each charge that the defect held. A relaxation stops, often at its first step in the second functional, once it is predicted to gain under 4 meV more in the first or 8 meV in the second (16 after its first step), and that gain is counted. One that runs out of steps may have up to 50 meV left. The size correction (after Kumagai and Oba) uses a static permittivity of 10 to 61 by axis. Of the structures in PBEsol, 24 began from random places, at a charge of +1. An earlier best structure at each such charge was also relaxed further in PBEsol, towards a tolerance of 0.2 meV. Where PBEsol left other forms near the best there, the lowest few were relaxed in r²SCAN too. That stage found no clearly lower state that is counted.", "Only its likeliest places and some random ones were calculated, so a lower one may have been missed.", "A guest that takes a host atom's site, and leaves that atom between the others, can count as this defect too, but the search often misses such forms. The values aren't compared with those of the two as separate defects, which may cost less.", "Only the nearest neighbours are listed, so longer bonds may be left out.", "Every value leaves out spin–orbit coupling, which in r²SCAN narrows the host's gap by 0.05 eV (2%).", "The host was relaxed with its symmetry kept. On a coarser k-mesh that both codes took, VASP's gap with the supercell's PAW files differs from our DFT code's in HSE06 by −0.182 eV (−5.9%), and in DD-RSH-CAM by −0.275 eV (−7.0%). The conduction-band bottom is set by our DFT code's gap, so depths below it from VASP's cells would change by as much against VASP's own.", "DD-RSH-CAM's share of exact exchange comes from the electronic permittivity in r²SCAN, and wasn't made self-consistent. Fitted to the screening in the random-phase approximation on r²SCAN's bands, its inverse range is 1.33 Å⁻¹.", "The search can still miss a lower structure. In 91 settled defects of a random sample, twelve further random starting structures at each charge that they held lowered the least energy at some Fermi level by over 0.1 eV in 11, in r²SCAN's first supercell. The median of those falls was 0.4 eV (17% of the gap), and the largest 1.9 eV. Counting unstable charges too, 27 of 424 states fell by over 0.1 eV. This record's search had one more round than was tested there, and how often that still misses a structure wasn't measured.", "To scale any error here, 0.1 eV is 3.2% of this crystal's gap in HSE06. The tests and other runs of ours that the methods' notes cite mostly used earlier builds of the programs."], "on r²SCAN": ["Aligned by the mean electrostatic potential, HSE06's valence-band top lies 0.67 eV below r²SCAN's, and its conduction-band bottom 0.33 eV above r²SCAN's, whose gap is 2.10 eV with the supercell's settings. Unless it is said below, a deep level stays put while those edges move, so its depth changes by that edge's shift.", "With r²SCAN, VASP also relaxed the states that are stable or nearly so in a larger supercell, of 160 atoms whose images lie 13.9 Å apart, and corrected them likewise. That changed their energies by +0.14 eV at +1. The results include those changes, while the structures are the first cell's. Any other charge takes the change of the nearest one that was repeated. Counting from the valence-band top, the first cell alone gave (+1/0) shallow, about 0.013 eV from the conduction-band bottom by a hydrogen-like model. A still larger cell might move the formation energy by up to as much again, either way.", "The level (+1/0) is shallow: no deeper state of its electron was found by a search that began in PBEsol, and a hydrogen-like model with a calculated band mass of 0.77 free-electron masses binds it by roughly 0.013 eV.", "At a charge of +1, it has 11 O at 2.45 to 2.96 Å.", "From its element at 0 K, whatever else that would form, it costs 3.17 eV less.", "O₂ is taken as no richer than at 1000 K and 1 bar, and all else is at 0 K. With the Fermi level less than 1.61 eV above the valence-band top its energy is below zero, so it would form until it had pushed the Fermi level back.", "In such a compound of W, HSE06's gap may be too wide as well as too narrow, and the levels' depths err with it. The edges' error also passes into the formation energies of charged states, and of those with a shallow or localised carrier.", "The chemical potentials rest on energies at 0 K in r²SCAN, by our DFT code, of the elements, the host and any competing phases, each relaxed within its symmetry and searched for lower magnetic states in small cells. Those phases were picked from lists of known and predicted crystals by earlier calculations and learned potentials' estimates, so one may have been missed. Unmeasured cells that seem to be only the host with a little of the guest weren't counted.", "The potentials depend on a compound of which our lists have no measured structure. If it isn't really so stable, the defect would usually cost less."], "on HSE06": ["Our DFT code then relaxed the perfect cell and two of the defect's structures in HSE06, on the same lattice. The perfect cell's atoms moved by up to 0.07 Å, which gained 0.30 eV, and the defect's structures were given the same moves beforehand. The valence-band top and the gap of 3.17 eV are HSE06's by our DFT code for the crystal's own cell, whose atoms were relaxed likewise, but on a k-mesh and with its symmetry kept. That widened the gap by 0.06 eV.", "A carrier that is widely spread in r²SCAN isn't shown to be localised in the hybrid. Such an electron's level is less sure.", "At each structure's end our DFT code searched for a lower electronic state, with the net spin free. The atoms were held in that search, so it can miss a state that is lower only once they have moved. For the states that count it found none more than 0.03 eV lower.", "With r²SCAN, VASP also relaxed the states that are stable or nearly so in a larger supercell, of 160 atoms whose images lie 13.9 Å apart, and corrected them likewise. That changed their energies by +0.14 eV at +1. HSE06 wasn't run in that cell, and its energies at those charges are given the same changes. Any other charge takes the change of the nearest one that was repeated.", "As the Fermi level rises through the gap, the defect's charge goes from +1 to 0. (+1/0) lies 2.98 eV above the valence-band top and 0.19 eV below the conduction-band bottom. No negative state was found to be stable in the gap.", "Counting from the valence-band top, the study from r²SCAN's energies, in HSE06's gap of 3.10 eV on r²SCAN's structure, has (+1/0) shallow, about 0.013 eV from the conduction-band bottom by a hydrogen-like model.", "At a charge of +1, it has 12 O at 2.46 to 3.00 Å. At a charge of 0, with one unpaired electron and 84% of the atoms' spin on eight W, it has 12 O at 2.48 to 2.92 Å.", "The defect's own relaxation in HSE06 gained 0.04 eV at +1 and 0.15 eV at 0.", "The following capture's numbers are only for information, and aren't settled, since a carrier has a wide orbital, which so small a cell confines. At a charge of 0 the defect can capture a hole from the valence-band top, which frees 2.98 eV. The atoms then move, by 4.5 amu^½ Å in mass-weighted distance, and give 0.44 eV to phonons, so the emission peaks at 2.53 eV. Of that relaxation, 0.19 eV is the correction for the cell's size, mostly for the ions' polarisation beyond it. The motion and its forces are only those within the cell. By the forces that set off that motion, the phonons' mean energy is 40 meV, and so the Huang–Rhys factor is 11. That makes the band 0.31 eV wide at half its height in the cold, and 0.39 eV at 300 K. The two states' parabolas cross 3.6 eV up, which is the classical barrier to capture without light. Any error in HSE06's gap passes into these energies.", "In such a compound of W, HSE06's gap may be too wide as well as too narrow, and the levels' depths err with it."], "on DD-RSH-CAM": ["Our DFT code then relaxed the perfect cell and two of the defect's structures in DD-RSH-CAM, on the same lattice. The perfect cell's atoms moved by up to 0.16 Å, which gained 1.24 eV, and the defect's structures were given the same moves beforehand. The valence-band top and the gap of 3.86 eV are DD-RSH-CAM's by our DFT code for the crystal's own cell, whose atoms were relaxed likewise, but on a k-mesh and with its symmetry kept. That narrowed the gap by 0.04 eV. DD-RSH-CAM's share of exact exchange falls from 100% at short range to 19% at long range, which is the inverse of the crystal's electronic permittivity, and is half way between at 0.4 Å. Where a band edge is made of d levels whose shell isn't full, DD-RSH-CAM's gap can be far too wide: by 1 to 3 eV in the monoxides from MnO to NiO (Liu et al., 2020, J. Phys.: Condens. Matter 32, 015502). In our tests it is 0.7 eV too wide in TiO₂, whose shell is empty, and in LiCoO₂, whose cobalt has no moment, it is 6.5 eV where HSE06 gives 4.2.", "A carrier that is widely spread in r²SCAN isn't shown to be localised in the hybrid. Such an electron's level is less sure.", "At each structure's end our DFT code searched for a lower electronic state, with the net spin free. The atoms were held in that search, so it can miss a state that is lower only once they have moved. For the states that count it found none more than 0.03 eV lower.", "With r²SCAN, VASP also relaxed the states that are stable or nearly so in a larger supercell, of 160 atoms whose images lie 13.9 Å apart, and corrected them likewise. That changed their energies by +0.14 eV at +1. DD-RSH-CAM wasn't run in that cell, and its energies at those charges are given the same changes. Any other charge takes the change of the nearest one that was repeated.", "As the Fermi level rises through the gap, the defect's charge goes from +1 to 0. (+1/0) lies 3.39 eV above the valence-band top and 0.47 eV below the conduction-band bottom. No negative state was found to be stable in the gap.", "Counting from the valence-band top, the study from r²SCAN's energies, in HSE06's gap of 3.1 eV, has (+1/0) shallow, about 0.013 eV from the conduction-band bottom by a hydrogen-like model.", "At a charge of +1, it has 12 O at 2.51 to 2.91 Å. At a charge of 0, with one unpaired electron and 82% of the atoms' spin on eight W, it has 12 O at 2.52 to 2.84 Å.", "The defect's own relaxation in DD-RSH-CAM gained 0.13 eV at +1 and 0.22 eV at 0.", "The following capture's numbers are only for information, and aren't settled, since a carrier has a wide orbital, which so small a cell confines. At a charge of 0 the defect can capture a hole from the valence-band top, which frees 3.39 eV. The atoms then move, by 4.6 amu^½ Å in mass-weighted distance, and give 0.43 eV to phonons, so the emission peaks at 2.96 eV. Of that relaxation, 0.18 eV is the correction for the cell's size, mostly for the ions' polarisation beyond it. The motion and its forces are only those within the cell. By the forces that set off that motion, the phonons' mean energy is 43 meV, and so the Huang–Rhys factor is 9.9. That makes the band 0.32 eV wide at half its height in the cold, and 0.39 eV at 300 K. The two states' parabolas cross 5.1 eV up, which is the classical barrier to capture without light. Any error in DD-RSH-CAM's gap passes into these energies."]}, "run_times": ["HSE06 single point, with a search for lower states, in our DFT code, 2 runs (64 to 65 atoms): 176 to 390 s each on 8 vCPUs (AMD EPYC, Intel Xeon).", "HSE06 relaxation, with a search for lower states, in our DFT code, 3 runs (64 to 65 atoms): 168 to 1,453 s each on 8 vCPUs (AMD EPYC).", "HSE06 band edges of the host in our DFT code (16 atoms): 20 s on 16 vCPUs (AMD EPYC).", "HSE06 relaxation of the host's own cell in our DFT code (16 atoms): 77 s on 8 vCPUs (AMD EPYC).", "HSE06 band edges of the host in our DFT code (16 atoms): 58 s on 8 vCPUs (Intel Xeon).", "DD-RSH-CAM single point, with a search for lower states, in our DFT code, 2 runs (64 to 65 atoms): 540 to 607 s each on 8 vCPUs (AMD EPYC, Intel Xeon).", "DD-RSH-CAM relaxation, with a search for lower states, in our DFT code, 3 runs (64 to 65 atoms): 377 to 2,309 s each on 8 vCPUs (AMD EPYC).", "DD-RSH-CAM band edges of the host in our DFT code (16 atoms): 30 s on 16 vCPUs (AMD EPYC).", "DD-RSH-CAM relaxation of the host's own cell in our DFT code (16 atoms): 395 s on 8 vCPUs (Intel Xeon).", "DD-RSH-CAM band edges of the host in our DFT code (16 atoms): 154 s on 8 vCPUs (Intel Xeon).", "HSE06 single point of a reference in our DFT code (1 atoms): 16 s on 8 vCPUs (AMD EPYC).", "r²SCAN single point, with a search for lower states, in our DFT code, 2 runs (64 to 65 atoms): 47 s each on 8 vCPUs (Intel Xeon).", "r²SCAN single point of a reference in our DFT code (1 atoms): 4 s on 8 vCPUs (AMD EPYC)."]}